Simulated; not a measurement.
{"formula": "Bi3O2(PO4)2", "space_group": "P-1", "property": "orbital make-up of the electronic states", "method": {"name": "r²SCAN, with Löwdin's projections of the states", "program": "our DFT code", "known_error": "In our tests on 61 crystals, our DFT code and VASP agreed within 0.05 eV on a centre and 1 point on a share nine times in ten, but another choice of orbitals often changes a share by 10 to 60% of itself, and typically moves a centre by 0.1 eV, or by 0.3 for an early metal's d and 0.7 for a metal's p."}, "notes": ["Our DFT code projects the states on free atoms' orbitals, made orthogonal by Löwdin's method, and our own script averages over energy, so counts and shares are approximate.", "A shell's centre is the mean energy of the middle 80% of its filled states, over all its element's atoms, and its marks are the means around their 10% and 90% points. Its count includes its share of the bonds, so a formally empty shell has one too.", "What a shell has below the lowest energy that is counted, as in the 2s bands of N, O and F, is left out, so its count can be short.", "Energies are from the Fermi level, and states are counted down to −12 eV, or −17 for Bi 6s. A shell may have gaps between its marks, so its centre is a mean and needn't be a level. Weight in a distant band can pull a mark far out, and the centre too.", "Densities of states are of both spins, and are converged to about 5%, except beside narrow peaks and in dips. Those at the Fermi level are averaged over about 0.1 eV, so beside a steep edge they take in its tail.", "The rest of the states lies in shells that aren't named, such as most elements' outer s, or in no orbital, as between the atoms.", "These states are calculated without spin–orbit coupling, which would split Bi 6p.", "The remaining notes are on the crystal's structure and ground state.", "Without a U, r²SCAN can turn an insulating oxide or halide with moments into a metal.", "r²SCAN can give a metal moments that are too large, or that the real one lacks, and can choose the wrong order."], "caution": "The crystal's structure or ground state is in some doubt; see the notes after the results.", "structure": {"cell": {"a": 6.762, "b": 7.561, "c": 9.344, "alpha": 106.56, "beta": 92.47, "gamma": 113.22}, "sites": [["Bi", "2i", 0.0649, 0.2165, 0.4297], ["Bi", "2i", 0.161, 0.8642, 0.9887], ["Bi", "2i", 0.3213, 0.3063, 0.8219], ["P", "2i", 0.157, 0.6042, 0.245], ["P", "2i", 0.4548, 0.7376, 0.7319], ["O", "2i", 0.0258, 0.3866, 0.8547], ["O", "2i", 0.0721, 0.0458, 0.8777], ["O", "2i", 0.1454, 0.3864, 0.1836], ["O", "2i", 0.1316, 0.6513, 0.4113], ["O", "2i", 0.1528, 0.104, 0.6085], ["O", "2i", 0.2707, 0.81, 0.7298], ["O", "2i", 0.3649, 0.5025, 0.6597], ["O", "2i", 0.3766, 0.7552, 0.223], ["O", "2i", 0.3635, 0.1572, 0.3475], ["O", "2i", 0.4592, 0.2047, 0.0966]], "relaxed_in": "r²SCAN", "starting_structure": "a calculated one from the Materials Project"}, "values": {"filled_shells": {"Bi 6s": {"electrons_per_atom": 1.7, "centre_eV": -7.84, "lower_mark_eV": -10.1, "upper_mark_eV": -0.9}, "Bi 6p": {"electrons_per_atom": 1.3, "centre_eV": -3.76, "lower_mark_eV": -6.5, "upper_mark_eV": -1.1}, "P 3p": {"electrons_per_atom": 1.0, "centre_eV": -4.93, "lower_mark_eV": -6.1, "upper_mark_eV": -2.6}, "O 2p": {"electrons_per_atom": 5.0, "centre_eV": -2.67, "lower_mark_eV": -6.3, "upper_mark_eV": -0.6}}, "states_at_the_fermi_level_per_eV_per_atom": 0.25, "mean_states_per_eV_per_atom_in_ranges_from_the_fermi_level": {"−1.5 to 0 eV": 0.78, "−0.3 to 0 eV": 0.48, "0 to 0.3 eV": 0.22, "0 to 1.5 eV": 0.044}, "shares_at_the_fermi_level_percent": {"O 2p": 81, "Bi 6s": 12, "Bi 6p": 4, "the rest": 2}, "states_at_the_fermi_level_per_eV_per_atom_of_its_element": {"Bi 6s": 0.16, "Bi 6p": 0.057, "P 3p": 0.008, "O 2p": 0.31}}, "ground_state": {"method": "r²SCAN", "program": "our DFT code", "energy_above_hull_meV_per_atom": 84, "magnetic_order": "ferromagnetic", "kind_of_order_is_decided_in_this_method": false}, "notes_on_the_results": {"notes": ["Within 1.5 eV of the Fermi level the density of states, per eV and atom and averaged over about 0.1 eV, is highest (1.04) at −0.85 eV. Within 1.5 eV of the Fermi level it is lowest (0.000) at the upper end of that range.", "The remaining notes are on the crystal's structure and ground state.", "Another structure of this formula, one from the Materials Project in space group P-1 too but with its atoms arranged differently, lies 29 meV per atom below the crystal.", "The magnetic order is undecided, since the lowest states are too close to rank with confidence.", "The ground state's Fermi level lies about 0.3 eV below a gap of about 4.0 eV, with 2 holes between them for every 30 atoms.", "By the formula's charges, its Bi has a partly filled s shell, so in the real crystal those ions may split into two valences, and have no moments. In our tests the lowest forms of BaBiO₃, SrBiO₃ and BiO₂ had two Bi sites and no moments."]}, "run_times": {"this_property": ["Our DFT code, r²SCAN single point with density of states (30 atoms, 144 k-points, 880-point k-mesh for the density of states, spin-polarised): 4.2 min on 16 vCPUs (AMD EPYC)."]}}